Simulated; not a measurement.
{"formula": "K7BaY2B15O30", "space_group": "R32", "property": "doping limits", "method": {"name": "r²SCAN supercells of the charged native defects, at one k-point, corrected for their size, and set against HSE06's band edges", "program": "VASP 6.6.1, with our DFT code for the band edges and the permittivity, and pydefect 0.10.1 for the correction", "known_error": "Where two crystals' limits differed by 0.75 eV or more, the one with the lower value had reached the higher measured carrier density in 26 of 26 p-type pairs, mostly against three oxides, and 36 of 47 n-type ones, and in wide gaps the limits can be too hopeful by 0.7 eV or more."}, "notes": ["A limit is the Fermi level at which the first of these native defects costs nothing, and says nothing of whether a dopant dissolves or is shallow.", "The remaining notes are on the crystal's structure and ground state.", "The gap in r²SCAN is typically 20 to 30% too narrow, by our tests."], "caution": "Some of these results are doubtful; see the notes after them.", "structure": {"cell": {"a": 13.005, "c": 15.849}, "sites": [["K", "3a", 0, 0, 0], ["K", "9d", 0.4888, 0, 0], ["K", "9e", 0.4656, 0, 0.5], ["Ba", "3b", 0, 0, 0.5], ["Y", "6c", 0, 0, 0.2685], ["B", "9d", 0.7484, 0, 0], ["B", "18f", 0.0795, 0.544, 0.2874], ["B", "18f", 0.1006, 0.8711, 0.1297], ["O", "18f", 0.005, 0.8167, 0.0756], ["O", "18f", 0.0082, 0.4746, 0.2203], ["O", "18f", 0.0364, 0.5974, 0.3406], ["O", "18f", 0.0367, 0.1455, 0.6314], ["O", "18f", 0.0639, 0.1671, 0.1955]], "relaxed_in": "r²SCAN", "starting_structure": "a measured one from the Crystallography Open Database"}, "values": {"host_band_gap_eV": 6.18, "p_type_limit_above_valence_band_eV": null, "n_type_limit_below_conduction_band_eV": null, "growth_for_these_limits": "the best for each doping", "are_only_lower_bounds": true}, "ground_state": {"method": "r²SCAN", "program": "our DFT code", "energy_above_hull_meV_per_atom": 4, "magnetic_order": "none"}, "notes_on_the_results": {"notes": ["The limits are from vacancies of K, Ba, Y, B and O; the vacancy of a whole B₅O₁₀ ion; interstitial K, Ba, Y, B and O; the antisites O on K, O on Ba, O on Y, O on B, K on O, Ba on O, Ba on K, Y on O, Y on K, Y on Ba, B on O, K on Ba, K on Y and Ba on Y. Of the sites of O, only three were calculated. Net charges are in brackets, with any spin. With its electrons paired, each is taken at its usual charges, or, if it has none, at growing charges of both signs, up to one that is too great for it, and beyond 4 only as far as its ions' full charges lead. Unpaired electrons are tried where one of those states has a level for them. A listed state needn't be the defect's stable one anywhere in the gap, and at a high charge may include carriers that the host traps beside it. No molecular ion was calculated as an interstitial. The supercell has 110 atoms, and its images lie 13.0 Å apart. There, at one mean-value k-point, away from Γ, VASP relaxed 219 defect structures with PBEsol, and then, with r²SCAN, each defect's best at each charge that it held. A relaxation stops, often at its first step in the second functional, once it is predicted to gain under 4 meV more in the first or 8 meV in the second, and that gain is counted. One that runs out of steps may have up to 50 meV left. The size correction (after Kumagai and Oba) uses a static permittivity of 6.3 to 7.7 by axis.", "Aligned by the mean electrostatic potential, HSE06's valence-band top lies 0.85 eV below r²SCAN's, and its conduction-band bottom 0.33 eV above r²SCAN's, whose gap is 5.00 eV with the supercell's settings. HSE06 can make a gap this wide too narrow, and both limits too hopeful. In our tests the limits were up to 0.7 eV too hopeful in main-group oxides and nitrides, and the gaps fell shortest in salts, while those of titanates and a tantalate were about right. The chemical potentials are bounded by the crystal's competing phases, calculated in our DFT code with r²SCAN at 0 K, and by O₂ at 1000 K and 1 bar, with free energies from CODATA and the NIST-JANAF tables. Any lower form of its own formula is ignored. These energies put the crystal 4 meV per atom above its competing phases of other formulas, which is within the functional's error, so it is taken as level with them, which narrows the chemical potentials' range or fixes them.", "p-type limit: not settled, since a calculation gave no energy for the O vacancy (2+) and interstitial B (3+), which might pin first. The structures that did settle put it at 2.32 eV or more, counted from the valence-band top into the gap. With the Fermi level at that value, Ba on K (+) costs nothing. This is with chemical potentials, counted from the elements at 0 K, of −2.49 eV for K, −5.71 eV for Ba, −8.40 eV for Y, −5.18 eV for B and −1.10 eV for O, in equilibrium with O₂ gas at 1000 K and 1 bar, solid K₂B₄O₇ from the Materials Project, solid YBO₃ from the Materials Project, solid KBaY(BO₃)₂ from the Materials Project and solid KBO₂ from the Materials Project.", "In that growth, with the Fermi level at the valence-band top, the formation energies, in the order in which the donors would pin it, are −2.32 eV for Ba on K (+), −2.07 eV for Y on Ba (+), −3.07 eV for Y on K (2+), −3.07 eV for interstitial Ba (2+), −1.45 eV for interstitial K (+), −5.59 eV for the B₅O₁₀ vacancy (5+), −2.78 eV for interstitial Y (3+), −2.71 eV for the B₅O₁₀ vacancy (4+, spin 1/2), −1.38 eV for K on O (3+), 1.57 eV for Y on O (3+), 1.23 eV for K on O (2+, spin 1/2), 2.34 eV for B on O (3+), 1.78 eV for Ba on O (2+), 1.66 eV for Y on K (+, spin 1/2), 1.93 eV for interstitial Ba (+, spin 1/2), 5.42 eV for Y on O (2+, spin 1/2), 3.22 eV for K on O (+), 3.53 eV for O on B (+), 4.59 eV for O on K (+), 6.86 eV for Ba on O (+, spin 1/2), 8.10 eV for B on O (+) and 9.93 eV for Y on O (+, spin 1). For Ba on O (4+) there is only a rough estimate from PBEsol, by which it would pin the Fermi level later. Ba on K (+) has 8 O at 2.71 to 3.30 Å and 1 B at 3.39 Å, where K had 7 O at 2.79 to 3.50 Å and 1 B at 3.38 Å.", "n-type limit: not settled, since a calculation gave no energy for K on Y (2−), which might pin first. The structures that did settle put it at 1.35 eV or more, counted from the conduction-band bottom into the gap. With the Fermi level at that value, K on Ba (−) costs nothing. This is with chemical potentials, counted from the elements at 0 K, of −0.95 eV for K, −2.37 eV for Ba, −3.52 eV for Y, −0.19 eV for B and −4.39 eV for O, in equilibrium with solid K₂B₄O₇ from the Materials Project, solid YBO₃ from the Materials Project, solid KBaY(BO₃)₂ from the Materials Project, solid BaB₆ from the Materials Project and solid KBaB₅O₉ from the Materials Project.", "In that growth, with the Fermi level at the conduction-band bottom, the formation energies, in the order in which the acceptors would pin it, are −1.35 eV for K on Ba (−), −0.56 eV for the K vacancy (−), −0.98 eV for the Ba vacancy (2−), −0.65 eV for interstitial O (2−), −0.03 eV for Ba on Y (−), 0.22 eV for the B vacancy (3−), 0.48 eV for the Y vacancy (3−), 1.37 eV for O on Ba (4−), 1.13 eV for O on K (3−), 2.50 eV for O on Ba (3−, spin 1/2), 2.12 eV for B on O (2−, spin 1/2), 3.23 eV for B on O (3−), 2.74 eV for O on K (2−, spin 1/2), 3.73 eV for the B vacancy (2−, spin 1/2), 5.72 eV for O on B (3−), 5.97 eV for K on O (3−), 2.01 eV for interstitial O (−, spin 1/2), 8.60 eV for Ba on O (4−, spin 1), 2.39 eV for B on O (−), 4.96 eV for K on O (2−, spin 3/2), 5.06 eV for O on Ba (2−), 8.47 eV for Y on O (3−, spin 1), 6.88 eV for Ba on O (2−, spin 1), 7.43 eV for Y on O (2−, spin 1/2), 4.30 eV for the Ba vacancy (−, spin 1/2), 4.79 eV for K on O (−), 5.42 eV for O on K (−), 6.05 eV for Ba on O (−, spin 3/2), 6.79 eV for Y on O (−, spin 1) and 9.36 eV for O on B (−). Where a defect costs more at a greater charge, by these energies it never takes that charge with the Fermi level in the gap. For O on Y (5−) there is only a rough estimate from PBEsol, by which it would pin the Fermi level later. K on Ba (−) has 6 O at 2.75 Å, where Ba had 6 O at 2.69 Å.", "O on Ba (4+), O on Ba (3+), O on Y (3+), O on B (3+) and O on B (2+) are left out, since each doesn't hold that charge here, and takes electrons from the valence band or from distant atoms. Interstitial Y (2+), O on K (3+), O on Ba (2+), O on Y (+), O on Y (2+), Ba on O (3+), Y on O (5+), Y on O (4+), B on O (5+), B on O (2+), B on O (4+), the Y vacancy (2−), O on Ba (−), O on Y (−), O on Y (3−), O on B (5−), O on B (2−) and Ba on O (3−) are left out, since each gave no energy, so a limit may in truth lie deeper in the gap. Whether a defect holds a charge was tested only in PBEsol or r²SCAN, so a state that is left out might be held with the Fermi level between r²SCAN's band edge and HSE06's. One of the runs for each of O on K (+), O on Ba (4+), O on Y (3+), O on B (3+), K on O (3+), Ba on O (2+), Ba on O (4+), Y on O (3+), B on O (+), B on O (3+), O on K (−), O on K (3−), O on Ba (2−), O on Ba (4−), O on Y (5−), O on B (−), O on B (3−) and B on O (2−, spin 1/2) gave no usable energy, so a cheaper form may have been missed. A hole or an electron in a wide orbital that is made of a band's own states is taken to move with that band's edge from r²SCAN to HSE06. The formation energies above include that change, which is 0.85 eV for the Ba vacancy (−, spin 1/2), 0.66 eV for K on O (−), 0.66 eV for K on O (3−), 0.66 eV for K on O (2−, spin 3/2), 0.66 eV for Ba on O (2−, spin 1), 0.66 eV for Ba on O (4−, spin 1), 0.66 eV for Y on O (3−, spin 1) and 0.33 eV for Y on O (2−, spin 1/2)."]}, "run_times": {"this_property": ["Our DFT code, r²SCAN single point (55 atoms, 3×3×3 k-mesh): 13 s on 16 vCPUs (Intel Xeon).", "Our DFT code, HSE06 single point (55 atoms, 2×2×2 k-mesh): 1.7 min on 16 vCPUs (AMD EPYC).", "Our DFT code, r²SCAN single point with band energies (55 atoms, 32 k-points, bands at 4 k-points): 26 s on 16 vCPUs (Intel Xeon).", "Our DFT code, r²SCAN DFPT Γ-point phonons, permittivity and Born charges with their ground state (55 atoms, 3×3×3 k-mesh, further k-points of its own for the field's response): 8.7 min on 16 vCPUs (Intel Xeon).", "pydefect, finite-size charge corrections, 194 runs: 1 to 3 s each on 4 vCPUs, summing to 6.7 min.", "Our DFT code, r²SCAN DFPT permittivity and Born charges with their ground state (55 atoms, 3×3×3 k-mesh, further k-points of its own for the field's response): 41 s on 16 vCPUs (Intel Xeon).", "Our DFT code, RPA@r²SCAN dielectric matrix at one q-point with its ground state (55 atoms, 1 k-point, 3,228 empty bands, 100 eV screening cutoff): 5.2 min on 16 vCPUs (Intel Xeon).", "Our DFT code, DD-RSH-CAM single point (55 atoms, 2×2×2 k-mesh): 5.7 min on 16 vCPUs (Intel Xeon).", "Its runs, timed or not, include those on the perfect crystal, and any on an element, but not those behind its hull of competing phases."]}}